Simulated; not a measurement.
{"formula": "Y3In3HfSe8", "space_group": "R-3m", "property": "relaxed structure and formation energy", "method": {"name": "r²SCAN+rVV10", "program": "dft", "known_error": "On compounds with a large volume per atom in our tests, it missed measured formation enthalpies by 0.06 eV per atom and volumes by 1.7% on average. Its competing phases and elements may have used one too. Put on one zero, their energies agreed within 0.13 meV per atom in nine of ten, but about one magnetic run in fifty ended in another state."}, "notes": ["A learned potential took the relaxation's first steps, and DFT finished it. No distortion of lower symmetry was looked for, except any that an order of spins or orbitals brings, so the crystal may be unstable against one.", "The values with spin–orbit coupling rest on a further run, with no atom moved. All the others leave it out.", "The hull is built from a list of measured and predicted phases of these elements, in the same method. Most of those were relaxed by a learned potential and then loosely by DFT, which in a few left the potential's cell as it was.", "In our tests the cohesive energies of 22 transition metals missed by 0.4 eV per atom on average, and a compound carries its elements' errors in proportion.", "A label such as Se1 counts that element's sites, in the structure's order.", "Our list of phases has no other structure of this formula, so none was compared."], "caution": "Some of these results are doubtful; see the notes after them.", "structure": {"cell": {"a": 8.061, "c": 23.005}, "sites": [["Y", "9d", 0.5, 0, 0.5], ["In", "9e", 0.5, 0, 0], ["Hf", "3b", 0, 0, 0.5], ["Se", "6c", 0, 0, 0.2371], ["Se", "18h", 0.1578, 0.8422, 0.5682]], "relaxed_in": "r²SCAN+rVV10", "before_relaxation": {"source": "a calculated one from the Alexandria database", "space_group": "R-3m", "cell": {"a": 8.14, "c": 23.318}, "sites": [["Y", "9d", 0.5, 0, 0.5], ["In", "9e", 0.5, 0, 0], ["Hf", "3b", 0, 0, 0.5], ["Se", "6c", 0, 0, 0.2367], ["Se", "18h", 0.1574, 0.8426, 0.5675]]}}, "values": {"formation_energy_eV_per_atom": -1.498, "energy_above_hull_meV_per_atom": 38, "cohesive_energy_eV_per_atom": 4.78, "band_gap_eV": 0.32, "gap_is_direct": true, "least_direct_gap_eV": 0.32, "density_g_per_cm3": 5.47, "volume_Å3_per_atom": 28.77, "magnetic_order": "none", "formation_energy_with_spin_orbit_eV_per_atom": -1.494, "band_gap_with_spin_orbit_eV": 0.3, "least_direct_gap_with_spin_orbit_eV": 0.3, "dimensions_of_bonding": 3, "is_polar": false, "nearest_neighbours_Å": {"Hf–Se": 2.7, "Y–Se": 2.84, "In–Se": 3.21}, "neighbours": {"Y": "6 Se (2 at 2.84 and 4 at 2.86 Å) [YSe₆ octahedron, angles 84 to 96°]", "In": "6 Se at 3.21 Å [InSe₆ octahedron, angles 73 to 107°]", "Hf": "6 Se at 2.70 Å [HfSe₆ octahedron]", "Se1": "3 Y at 2.84 Å and 3 In at 3.21 Å", "Se2": "1 Hf at 2.70 Å, 2 Y at 2.86 Å and 2 In at 3.21 Å"}, "lowest_mixture_of_other_formulas": [{"formula": "Y2Se3", "space_group": "Fddd", "share_of_atoms": 0.5, "formation_energy_eV_per_atom": -2.192, "structure_is_from": "the Materials Project"}, {"formula": "HfSe2", "space_group": "P-3m1", "share_of_atoms": 0.2, "formation_energy_eV_per_atom": -1.545, "structure_is_from": "the Materials Project"}, {"formula": "InSe", "space_group": "R3m", "share_of_atoms": 0.2, "formation_energy_eV_per_atom": -0.654, "structure_is_from": "the Materials Project"}, {"formula": "In", "share_of_atoms": 0.1}], "energy_above_that_mixture_meV_per_atom": 38}, "notes_on_the_results": {"notes": ["With a gap as narrow as this crystal's, r²SCAN+rVV10 can put the wrong valley lowest, as it does in Ge.", "Through its 6 Se, Y shares edges with 4 Y, 4 In and 2 Hf, and corners with 6 In. Through its 6 Se, In shares edges with 4 Y, 4 In and 2 Hf, and corners with 6 Y. Through its 6 Se, Hf shares edges with 6 Y and 6 In.", "The formation energy is relative to hcp Y (ferromagnetic in r²SCAN+rVV10, unlike the real metal; the moments lower that metal by about 40 meV per Y atom), fcc In, hcp Hf and trigonal Se.", "No moments survive from a start with parallel spins.", "The band gap is direct, at the zone-boundary point k = (0, 0, 1.5). Here k is in the reciprocal axes of the conventional cell.", "In r²SCAN+rVV10, a gap as narrow as this crystal's is often half the real one, or less."]}, "run_times": {"relaxation_and_ground_state": ["The learned potential PET-MAD, first guess at the structure, which DFT may not use (15 atoms): 20 s on 4 vCPUs (Intel Xeon).", "r²SCAN+rVV10 single point, 2 runs (15 atoms): 9 s (3×3×3 k-mesh) and 18 s (25 k-points, spin-polarised) on 4 vCPUs (AMD EPYC).", "r²SCAN+rVV10 relaxation, 2 runs (15 atoms): 9 s (108 k-points, 2 steps) and 11 s (25 k-points, 6 steps) on 16 vCPUs (AMD EPYC).", "r²SCAN+rVV10 single point with band energies, 2 runs (15 atoms, 4×4×4 k-mesh): 10 s (bands at 22 k-points) and 16 s (bands at 52 k-points) on 16 vCPUs (AMD EPYC).", "r²SCAN+rVV10+SOC single point with band energies (15 atoms, 3×3×3 k-mesh, bands at 8 k-points): 21 s on 16 vCPUs (AMD EPYC).", "Together these used 21 vCPU-minutes."]}}